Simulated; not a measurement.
{"series": "Ions by the loss of H from PH₃₋ₙClₙ, in the gas", "what_changes": "the number of H ligands that Cl replaces, n", "about": "These values are gathered from the members' own records, and the series may have further members that aren't given here. A pair of members is compared in the methods that have both. The methods disagree on it if two put it in opposite orders, each by more than any stated margin, and it's otherwise too close to tell if one is within that margin. Signs are counted likewise. A percentage is null where the mean size is within the margin. Agreement between methods doesn't show that they're right.", "quantities": [{"quantity": "the threshold at 0 K of dissociative attachment, with the electron on what is lost, in eV", "methods_and_checks": ["A threshold is the least energy that an electron has to bring for the parts at rest, with no barrier or resonance calculated, and a negative one means that the step gives out energy. Single points in PySCF, in a triple-zeta basis with diffuse functions (quadruple zeta for CCSD(T)), on ωB97X-D3(BJ) structures, with a shared spin–orbit shift and, unless the value is vertical, zero-point energy. A member may never have been made. Each ion has the lowest form that any start reached. Other isomers weren't searched for, and may lie lower. Thresholds of attachment aren't checked against measurements."], "members": [{"member": "e⁻ + PH3 → PH2 + H⁻", "ωB97M-V": 2.74, "PBE0-D3(BJ)": 2.78, "r²SCAN-D4": 2.67, "B2GP-PLYP-D3(BJ)": 2.87, "CCSD(T)": 2.75}, {"member": "e⁻ + PH2Cl → PHCl + H⁻", "ωB97M-V": 2.51, "PBE0-D3(BJ)": 2.54, "r²SCAN-D4": 2.43, "B2GP-PLYP-D3(BJ)": 2.66, "CCSD(T)": 2.54}, {"member": "e⁻ + PHCl2 → PCl2 + H⁻", "ωB97M-V": 2.3, "PBE0-D3(BJ)": 2.32, "r²SCAN-D4": 2.21, "B2GP-PLYP-D3(BJ)": 2.44, "CCSD(T)": 2.34}], "agreement": {"margin": 0.05, "all methods": {"on_each_member's_sign": {"agree": 3, "disagree": 0}, "on_each_pair's_order": {"agree": 3, "disagree": 0}}, "PBE0-D3(BJ) against ωB97M-V": {"on_each_member's_sign": {"agree": 3, "disagree": 0}, "on_each_pair's_order": {"agree": 3, "disagree": 0}, "mean_difference": 0.03, "mean_absolute_difference_as_percent_of_the_mean_size": 1.2, "mean_absolute_difference_in_changes_between_members_as_percent_of_their_mean_size": 4.5}, "r²SCAN-D4 against ωB97M-V": {"on_each_member's_sign": {"agree": 3, "disagree": 0}, "on_each_pair's_order": {"agree": 3, "disagree": 0}, "mean_difference": -0.08, "mean_absolute_difference_as_percent_of_the_mean_size": 3.2, "mean_absolute_difference_in_changes_between_members_as_percent_of_their_mean_size": 4.5}, "B2GP-PLYP-D3(BJ) against ωB97M-V": {"on_each_member's_sign": {"agree": 3, "disagree": 0}, "on_each_pair's_order": {"agree": 3, "disagree": 0}, "mean_difference": 0.14, "mean_absolute_difference_as_percent_of_the_mean_size": 5.6, "mean_absolute_difference_in_changes_between_members_as_percent_of_their_mean_size": 4.5}, "CCSD(T) against ωB97M-V": {"on_each_member's_sign": {"agree": 3, "disagree": 0}, "on_each_pair's_order": {"agree": 3, "disagree": 0}, "mean_difference": 0.0267, "mean_absolute_difference_as_percent_of_the_mean_size": 1.1, "mean_absolute_difference_in_changes_between_members_as_percent_of_their_mean_size": 6.8}}}, {"quantity": "the threshold at 0 K of dissociative ionisation, in eV", "methods_and_checks": ["A threshold is the least energy that an electron has to bring for the parts at rest, with no barrier or resonance calculated, and a negative one means that the step gives out energy. Single points in PySCF, in a triple-zeta basis with diffuse functions (quadruple zeta for CCSD(T)), on ωB97X-D3(BJ) structures, with a shared spin–orbit shift and, unless the value is vertical, zero-point energy. A member may never have been made. Each ion has the lowest form that any start reached. Other isomers weren't searched for, and may lie lower. The check that follows covers only the members that are marked as within it. On 16 measured thresholds of dissociative ionisation (of halomethanes, three hydrides and three carbonyls), ωB97M-V is off by a mean of 0.25 eV (2.1%), which passes the limit of 3% that was set beforehand, as do its trends."], "members": [{"member": "e⁻ + PH3 → PH2⁺ + H + 2 e⁻", "ωB97M-V": 13.18, "PBE0-D3(BJ)": 13.35, "r²SCAN-D4": 13.51, "B2GP-PLYP-D3(BJ)": 13.18, "CCSD(T)": 13.26}, {"member": "e⁻ + PH2Cl → PHCl⁺ + H + 2 e⁻", "ωB97M-V": 12.24, "PBE0-D3(BJ)": 12.33, "r²SCAN-D4": 12.38, "B2GP-PLYP-D3(BJ)": 12.23, "CCSD(T)": 12.31}, {"member": "e⁻ + PHCl2 → PCl2⁺ + H + 2 e⁻", "ωB97M-V": 11.56, "PBE0-D3(BJ)": 11.6, "r²SCAN-D4": 11.58, "B2GP-PLYP-D3(BJ)": 11.55, "CCSD(T)": 11.65}], "agreement": {"margin": 0.05, "all methods": {"on_each_member's_sign": {"agree": 3, "disagree": 0}, "on_each_pair's_order": {"agree": 3, "disagree": 0}}, "PBE0-D3(BJ) against ωB97M-V": {"on_each_member's_sign": {"agree": 3, "disagree": 0}, "on_each_pair's_order": {"agree": 3, "disagree": 0}, "mean_difference": 0.1, "mean_absolute_difference_as_percent_of_the_mean_size": 0.8, "mean_absolute_difference_in_changes_between_members_as_percent_of_their_mean_size": 8.0}, "r²SCAN-D4 against ωB97M-V": {"on_each_member's_sign": {"agree": 3, "disagree": 0}, "on_each_pair's_order": {"agree": 3, "disagree": 0}, "mean_difference": 0.163, "mean_absolute_difference_as_percent_of_the_mean_size": 1.3, "mean_absolute_difference_in_changes_between_members_as_percent_of_their_mean_size": 19.1}, "B2GP-PLYP-D3(BJ) against ωB97M-V": {"on_each_member's_sign": {"agree": 3, "disagree": 0}, "on_each_pair's_order": {"agree": 3, "disagree": 0}, "mean_difference": -0.00667, "mean_absolute_difference_as_percent_of_the_mean_size": 0.1, "mean_absolute_difference_in_changes_between_members_as_percent_of_their_mean_size": 0.6}, "CCSD(T) against ωB97M-V": {"on_each_member's_sign": {"agree": 3, "disagree": 0}, "on_each_pair's_order": {"agree": 3, "disagree": 0}, "mean_difference": 0.08, "mean_absolute_difference_as_percent_of_the_mean_size": 0.6, "mean_absolute_difference_in_changes_between_members_as_percent_of_their_mean_size": 1.2}}}, {"quantity": "the threshold at 0 K of dissociative attachment, with the electron on what remains, in eV", "methods_and_checks": ["A threshold is the least energy that an electron has to bring for the parts at rest, with no barrier or resonance calculated, and a negative one means that the step gives out energy. Single points in PySCF, in a triple-zeta basis with diffuse functions (quadruple zeta for CCSD(T)), on ωB97X-D3(BJ) structures, with a shared spin–orbit shift and, unless the value is vertical, zero-point energy. A member may never have been made. Each ion has the lowest form that any start reached. Other isomers weren't searched for, and may lie lower. Thresholds of attachment aren't checked against measurements."], "members": [{"member": "e⁻ + PH3 → PH2⁻ + H", "ωB97M-V": 2.28, "PBE0-D3(BJ)": 2.22, "r²SCAN-D4": 2.23, "B2GP-PLYP-D3(BJ)": 2.28, "CCSD(T)": 2.25}, {"member": "e⁻ + PH2Cl → PHCl⁻ + H", "ωB97M-V": 1.81, "PBE0-D3(BJ)": 1.78, "r²SCAN-D4": 1.81, "B2GP-PLYP-D3(BJ)": 1.81, "CCSD(T)": 1.8}, {"member": "e⁻ + PHCl2 → PCl2⁻ + H", "ωB97M-V": 1.44, "PBE0-D3(BJ)": 1.42, "r²SCAN-D4": 1.47, "B2GP-PLYP-D3(BJ)": 1.42, "CCSD(T)": 1.43}], "agreement": {"margin": 0.05, "all methods": {"on_each_member's_sign": {"agree": 3, "disagree": 0}, "on_each_pair's_order": {"agree": 3, "disagree": 0}}, "PBE0-D3(BJ) against ωB97M-V": {"on_each_member's_sign": {"agree": 3, "disagree": 0}, "on_each_pair's_order": {"agree": 3, "disagree": 0}, "mean_difference": -0.0367, "mean_absolute_difference_as_percent_of_the_mean_size": 2.0, "mean_absolute_difference_in_changes_between_members_as_percent_of_their_mean_size": 4.8}, "r²SCAN-D4 against ωB97M-V": {"on_each_member's_sign": {"agree": 3, "disagree": 0}, "on_each_pair's_order": {"agree": 3, "disagree": 0}, "mean_difference": -0.00667, "mean_absolute_difference_as_percent_of_the_mean_size": 1.4, "mean_absolute_difference_in_changes_between_members_as_percent_of_their_mean_size": 9.5}, "B2GP-PLYP-D3(BJ) against ωB97M-V": {"on_each_member's_sign": {"agree": 3, "disagree": 0}, "on_each_pair's_order": {"agree": 3, "disagree": 0}, "mean_difference": -0.00667, "mean_absolute_difference_as_percent_of_the_mean_size": 0.4, "mean_absolute_difference_in_changes_between_members_as_percent_of_their_mean_size": 2.4}, "CCSD(T) against ωB97M-V": {"on_each_member's_sign": {"agree": 3, "disagree": 0}, "on_each_pair's_order": {"agree": 3, "disagree": 0}, "mean_difference": -0.0167, "mean_absolute_difference_as_percent_of_the_mean_size": 0.9, "mean_absolute_difference_in_changes_between_members_as_percent_of_their_mean_size": 2.4}}}]}